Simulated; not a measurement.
{"formula": "Mg2Au4Ga", "space_group": "C2/m", "property": "plasma frequency and Fermi velocity", "method": {"name": "r²SCAN", "program": "The DFT code and BoltzTraP2 26.3.1", "known_error": "In our tests on 28 metals, its plasma frequencies missed the measured ones by 13% in the median and were mostly too high, most of all in the magnets Fe and FeSn, at 1.7 and 2.6 times the measured."}, "notes": ["BoltzTraP2 interpolated the bands from 437 irreducible k-points. The sums over the Fermi surface are at 300 K, without spin–orbit coupling. The plasma frequency is Drude's, unscreened. All electrons are taken to have one mean free path λ, which isn't calculated. Correlations that make electrons heavier are left out."], "structure": {"cell": {"a": 7.719, "b": 4.659, "c": 7.389, "beta": 100}, "sites": [["Mg", "4i", 0.2709, 0, 0.7164], ["Au", "4i", 0.0854, 0, 0.3547], ["Au", "4i", 0.3616, 0, 0.1222], ["Ga", "2a", 0, 0, 0]], "relaxed_in": "r²SCAN", "starting_structure": "a calculated one from the Alexandria database"}, "values": {"plasma_frequency_eV": 6.38, "rms_fermi_velocity_1e5_m_per_s": 10.2, "resistivity_times_mean_free_path_1e-16_ohm_m2": 13.0, "lowest_plasma_frequency_eV": 5.39, "highest_plasma_frequency_eV": 7.24, "resistivity_times_mean_free_path_along_best_axis_1e-16_ohm_m2": 10.5, "resistivity_times_mean_free_path_along_worst_axis_1e-16_ohm_m2": 17.1}, "ground_state": {"method": "r²SCAN", "program": "dft", "energy_above_hull_meV_per_atom": 111, "magnetic_order": "none"}, "notes_on_the_results": {"notes": ["The plasma frequency is 7.24 eV at 12° from [10−1], 6.38 along b and 5.39 at 15° from [101], with a root mean square of 6.38. On their own k-mesh, these sums have 0.28 states per eV and atom at the Fermi level.", "The resistivity times λ is 10.5 × 10⁻¹⁶ Ω m² at 12° from [10−1], 13.0 along b and 17.1 at 14° from [101], with a harmonic mean of 13.0."]}, "run_times": {"this_property": ["r²SCAN single point with band energies, 3 runs (7 atoms, 384 k-points): from 12 s (bands at 168 k-points) to 19 s (bands at 437 k-points) on 16 vCPUs (Intel Xeon), summing to 48 s.", "BoltzTraP2, band interpolation and Boltzmann transport, 2 runs (7 atoms, 5 bands): 15 s (168 irreducible k-points) and 15 s (437 irreducible k-points) on 4 vCPUs (AMD EPYC).", "Together these used 15 vCPU-minutes."]}}